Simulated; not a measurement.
{"formula": "RaNi2S4", "space_group": "P2_1/m", "property": "band gap", "method": {"name": "HSE06, without phonons or spin–orbit coupling, but for the values that name the coupling", "program": "dft", "known_error": "In our tests on eight compounds of Cr, Fe, Co or Ni without moments, HSE06's gap was always wider than the measured one, by 0.5 to 2.3 eV, about as much as it lay above plain r²SCAN's."}, "notes": ["HSE06's band edges were sought on its k-mesh, at points where the ground state's bands lie at or near their edges, and where its own levels pointed to a narrower gap. So a place that symmetry doesn't fix is usually taken from those bands, and is only rough.", "The change that spin–orbit coupling makes to the gap is from HSE06 made self-consistent with it.", "Coordinates of k are in the reciprocal axes of the conventional cell.", "The remaining notes are on the crystal's structure and ground state.", "Nearly all the compounds of Ra from which the hull is built are copies of like elements' compounds, so a missing competing phase is likelier than usual."], "values": {"band_gap_eV": 2.01, "gap_type": "indirect", "valence_top_at": "near k = (0.42, 0, 0.01)", "conduction_bottom_at": "near k = (0.41, 0, −0.33)", "least_direct_gap_eV": 2.18, "least_direct_gap_at": "near k = (0.39, 0, −0.27)", "band_gap_with_spin_orbit_eV": 2.01, "least_direct_gap_with_spin_orbit_eV": 2.17}, "structure": {"cell": {"a": 6.602, "b": 6.58, "c": 7.232, "beta": 109.94}, "sites": [["Ra", "2e", 0.2759, 0.25, 0.4893], ["Ni", "2a", 0, 0, 0], ["Ni", "2e", 0.5108, 0.25, 0.008], ["S", "2e", 0.0192, 0.25, 0.8028], ["S", "2e", 0.7861, 0.25, 0.518], ["S", "4f", 0.3568, 0.0024, 0.1152]], "relaxed_in": "r²SCAN", "starting_structure": "a guess, made by putting other elements into another crystal's structure, with its cell estimated from like compounds, by learned potentials and a fit to DFT's volumes"}, "ground_state": {"method": "r²SCAN", "program": "dft", "energy_above_hull_meV_per_atom": 24, "band_gap_eV": 0.81, "band_gap_with_spin_orbit_eV": 0.8, "magnetic_order": "none"}, "run_times": {"this_property": ["HSE06 single point with band energies (14 atoms, 48 k-points, bands at 8 k-points): 37 s on 32 vCPUs (Intel Xeon).", "HSE06 single point with band energies (14 atoms, 20 k-points, bands at 4 k-points): 30 s on 16 vCPUs (Intel Xeon).", "HSE06+SOC single point with band energies (14 atoms, 20 k-points, bands at 4 k-points): 17 min on 32 vCPUs (Intel Xeon).", "Together these used 9.4 vCPU-hours."]}}